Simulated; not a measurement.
{"formula": "PbMn7O12", "space_group": "Im-3", "property": "orbital make-up of the electronic states", "method": {"name": "r²SCAN+U (U = 1.7 eV on Mn), with Löwdin's projections of the states", "program": "our DFT code", "known_error": "In our tests on eleven compounds of Cr to Ni, VASP's U, which acts on other orbitals than our DFT code's, gave the d states 1 to 9 points more of the valence edge, in one made the lowest empty state another band's, and moved the d states' centre up by up to 0.4 eV and the anion's p down by up to 0.6 in the five where those were compared, while another choice of orbitals often changes a share by 10 to 60% of itself."}, "notes": ["Our DFT code projects the states on free atoms' orbitals, made orthogonal by Löwdin's method, and our own script averages over energy, so counts and shares are approximate.", "A shell's centre is the mean energy of the middle 80% of its filled states, over all its element's atoms, and its marks are the means around their 10% and 90% points. Its count includes its share of the bonds, so a formally empty shell has one too.", "What a shell has below the lowest energy that is counted, as in the 2s bands of N, O and F, is left out, so its count can be short.", "Energies are from the Fermi level, and states are counted down to −12 eV, or −17 for Pb 6s. A shell may have gaps between its marks, so its centre is a mean and needn't be a level. Weight in a distant band can pull a mark far out, and the centre too.", "The U lowers the filled states of the shell that it acts on and raises the empty ones, so these figures depend on its size.", "Densities of states are of both spins, and are converged to about 5%, except beside narrow peaks and in dips. Those at the Fermi level are averaged over about 0.1 eV, so beside a steep edge they take in its tail.", "The rest of the states lies in shells that aren't named, such as most elements' outer s, or in no orbital, as between the atoms. Most metals' empty p shells aren't projected on, so their neighbours' counts and shares take in part of that weight.", "These states are calculated without spin–orbit coupling, which would split Pb 6p.", "The remaining notes are on the crystal's structure and ground state.", "r²SCAN+U can choose the wrong magnetic order, or give one to a crystal that really has none."], "caution": "The crystal's structure or ground state is in some doubt; see the notes after the results.", "values": {"filled_shells": {"Pb 6s": {"electrons_per_atom": 1.9, "centre_eV": -6.02, "lower_mark_eV": -8.7, "upper_mark_eV": -1.2}, "Pb 6p": {"electrons_per_atom": 0.9, "centre_eV": -4.58, "lower_mark_eV": -6.8, "upper_mark_eV": -2.2}, "Mn 3d": {"electrons_per_atom": 4.9, "centre_eV": -4.53, "lower_mark_eV": -6.7, "upper_mark_eV": -2.0}, "O 2p": {"electrons_per_atom": 5.0, "centre_eV": -4.17, "lower_mark_eV": -6.6, "upper_mark_eV": -1.8}}, "states_at_the_fermi_level_per_eV_per_atom": 0.13, "mean_states_per_eV_per_atom_in_ranges_from_the_fermi_level": {"−1.5 to 0 eV": 0.17, "−0.3 to 0 eV": 0.14, "0 to 0.3 eV": 0.12, "0 to 1.5 eV": 0.15}, "shares_at_the_fermi_level_percent": {"Mn 3d": 51, "O 2p": 41, "the rest": 7}, "states_at_the_fermi_level_per_eV_per_atom_of_its_element": {"Pb 6s": 0.005, "Pb 6p": 0.002, "Mn 3d": 0.18, "O 2p": 0.087}}, "structure": {"cell": {"a": 7.448}, "sites": [["Pb", "2a", 0, 0, 0], ["Mn", "6b", 0, 0.5, 0.5], ["Mn", "8c", 0.25, 0.25, 0.25], ["O", "24g", 0, 0.1813, 0.3141]], "relaxed_in": "r²SCAN+U (U = 1.7 eV on Mn)", "starting_structure": "a calculated one from the Materials Project"}, "ground_state": {"method": "r²SCAN+U", "program": "our DFT code", "energy_above_hull_meV_per_atom": 17, "magnetic_order": "ferromagnetic", "kind_of_order_is_decided_in_this_method": false}, "notes_on_the_results": {"notes": ["Within 1.5 eV of the Fermi level the density of states, per eV and atom and averaged over about 0.1 eV, is highest (0.49) at the lower end of that range. Unaveraged, it is under 0.002, as in a gap or a very light band, from about −1.22 to −0.97 eV.", "The remaining notes are on the crystal's structure and ground state.", "The Mn ions lie on a symmetry axis and, by a rough count from the net moment, may have their d level partly filled, and no run started from a Jahn–Teller distortion that alternates from ion to ion. So r²SCAN+U could have missed a gap that needs such a distortion, or an order of the orbitals or charges.", "The electrons with a U may settle in several states, and this is the lowest that a search found in this cell.", "The crystal comes out as a metal with its U, which suits insulators: a U favours moments, and an order of charges or orbitals that would open a gap can be missed."]}, "run_times": {"this_property": ["Our DFT code, r²SCAN+U single point with density of states (20 atoms, 7×7×7 k-mesh, 13×13×13 k-mesh for the density of states, spin-polarised): 45 s on 16 vCPUs (AMD EPYC)."]}}